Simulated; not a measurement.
{"formula": "YNi4Si", "space_group": "Cmmm", "property": "shifts of the vibrations at Γ with pressure", "method": {"name": "harmonic modes at Γ, from force constants by perturbation theory in r²SCAN, in cells with 2% less and more volume, with the shape and atoms relaxed", "program": "The DFT code, with our own scripts for the modes and their slopes", "known_error": "In our only test on a metal, Sb, the slope was nearly twice the measured one, while in 14 insulators without moments, half of 62 measured slopes, all under 10 cm⁻¹ per GPa, were met within 0.4."}, "notes": ["A Grüneisen parameter is −d ln ν/d ln V, and a slope is that times the frequency over the bulk modulus, both at zero pressure and 0 K.", "In our tests, two codes' Grüneisen parameters differed by up to 0.15 for lines above 170 cm⁻¹, and mostly by up to 0.4 for those from 90 to 150, and none under 90 was compared. For a line near 90 cm⁻¹ that pressure softens fast, they were −5.9 and −4.4.", "In our tests on 20 non-magnetic metals in r²SCAN, 1.5 times the k-points along each axis changed the highest line's Grüneisen parameter by 3% or less in 18, and by 10 and 14% in the other two.", "The k-points can move a metal's low modes far: in our tests a denser mesh raised one by half in one metal, and made a large imaginary one real in another."], "caution": "Some of these results are doubtful; see the notes after them.", "structure": {"cell": {"a": 5.029, "b": 8.121, "c": 3.909}, "sites": [["Y", "2a", 0, 0, 0], ["Ni", "4f", 0.25, 0.25, 0.5], ["Ni", "4i", 0, 0.3418, 0], ["Si", "2c", 0.5, 0, 0.5]], "relaxed_in": "r²SCAN", "starting_structure": "a calculated one from the Materials Project"}, "values": {"highest_mode_slope_cm-1_per_GPa": 3.4, "highest_mode_gruneisen_parameter": 1.48, "least_gruneisen_parameter_of_modes_from_50_cm-1": 1.02, "modes": [{"frequency_cm-1": 112, "symmetry": "B1u", "allowed_in": "infrared", "gruneisen_parameter": 1.7, "slope_cm-1_per_GPa": 1.2, "kinetic_energy_and_motion": "Y 74%, Ni 24%"}, {"frequency_cm-1": 144, "symmetry": "B2u", "allowed_in": "infrared", "gruneisen_parameter": 2.1, "slope_cm-1_per_GPa": 1.8, "kinetic_energy_and_motion": "Ni 62%, Y 36%"}, {"frequency_cm-1": 144, "symmetry": "B3u", "allowed_in": "infrared", "gruneisen_parameter": 1.1, "slope_cm-1_per_GPa": 1.0, "kinetic_energy_and_motion": "Ni 84%, Y 16%"}, {"frequency_cm-1": 155, "symmetry": "B1g", "allowed_in": "Raman", "gruneisen_parameter": 2.4, "slope_cm-1_per_GPa": 2.2, "kinetic_energy_and_motion": "Ni 100%"}, {"frequency_cm-1": 171, "symmetry": "B2u", "allowed_in": "infrared", "gruneisen_parameter": 2.24, "slope_cm-1_per_GPa": 2.3, "kinetic_energy_and_motion": "Ni 61%, Y 27%"}, {"frequency_cm-1": 181, "symmetry": "B3u", "allowed_in": "infrared", "gruneisen_parameter": 1.93, "slope_cm-1_per_GPa": 2.1, "kinetic_energy_and_motion": "Y 51%, Ni 49%"}, {"frequency_cm-1": 213, "symmetry": "Ag", "allowed_in": "Raman", "gruneisen_parameter": 1.43, "slope_cm-1_per_GPa": 1.8, "kinetic_energy_and_motion": "Ni 100%"}, {"frequency_cm-1": 217, "symmetry": "B3u", "allowed_in": "infrared", "gruneisen_parameter": 1.02, "slope_cm-1_per_GPa": 1.3, "kinetic_energy_and_motion": "Ni 51%, Si 49%"}, {"frequency_cm-1": 224, "symmetry": "Au", "allowed_in": "neither Raman nor infrared", "gruneisen_parameter": 1.88, "slope_cm-1_per_GPa": 2.5, "kinetic_energy_and_motion": "Ni 100%"}, {"frequency_cm-1": 244, "symmetry": "B2u", "allowed_in": "infrared", "gruneisen_parameter": 2.16, "slope_cm-1_per_GPa": 3.1, "kinetic_energy_and_motion": "Ni 80%"}, {"frequency_cm-1": 246, "symmetry": "B3g", "allowed_in": "Raman", "gruneisen_parameter": 1.93, "slope_cm-1_per_GPa": 2.8, "kinetic_energy_and_motion": "Ni 100%"}, {"frequency_cm-1": 258, "symmetry": "B1u", "allowed_in": "infrared", "gruneisen_parameter": 1.91, "slope_cm-1_per_GPa": 3.0, "kinetic_energy_and_motion": "Ni 77%, Si 23%"}, {"frequency_cm-1": 283, "symmetry": "B3u", "allowed_in": "infrared", "gruneisen_parameter": 2.21, "slope_cm-1_per_GPa": 3.7, "kinetic_energy_and_motion": "Ni 49%, Si 43%; stretches Ni–Si"}, {"frequency_cm-1": 377, "symmetry": "B2u", "allowed_in": "infrared", "gruneisen_parameter": 2.33, "slope_cm-1_per_GPa": 5.2, "kinetic_energy_and_motion": "Si 69%, Ni 30%; stretches Ni–Si"}, {"frequency_cm-1": 388, "symmetry": "B1u", "allowed_in": "infrared", "gruneisen_parameter": 1.48, "slope_cm-1_per_GPa": 3.4, "kinetic_energy_and_motion": "Si 68%, Ni 32%; stretches Ni–Si"}], "bulk_modulus_GPa": 167, "percent_change_of_axes_for_1_percent_of_volume": {"a": 0.42, "b": 0.34, "c": 0.25}}, "ground_state": {"method": "r²SCAN", "program": "dft", "energy_above_hull_meV_per_atom": 0, "magnetic_order": "none"}, "notes_on_the_results": {"notes": ["If it's really a metal, free electrons largely hide the infrared lines.", "A separate calculation of its harmonic spectrum, by frozen waves, found no imaginary mode at its own wavevectors."]}, "run_times": {"this_property": ["r²SCAN relaxation in a fixed cell, 6 runs (6 atoms, 1,080 k-points): from 8 s (2 steps) to 17 s (3 steps) on 16 vCPUs (AMD EPYC), summing to 78 s.", "r²SCAN DFPT Γ-point phonons with their ground state, 3 runs (6 atoms, 1,080 k-points): 6.1 to 9.6 min each on 16 vCPUs (AMD EPYC), summing to 25 min.", "Together these used 7.0 vCPU-hours."]}}